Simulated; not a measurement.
{"formula": "Na2HgSiS4", "space_group": "I-4", "property": "relaxed structure and formation energy", "method": {"name": "r²SCAN+rVV10", "program": "dft"}, "notes": ["The values with spin–orbit coupling rest on a further run, with no atom moved. All the others leave it out.", "The hull is built from a list of measured and predicted phases of these elements, in the same method. Most of those were relaxed by a learned potential and then loosely by DFT, which in a few left the potential's cell as it was.", "A label such as Na1 counts that element's sites, in the structure's order.", "Our list of phases has no other structure of this formula, so none was compared.", "The gap in r²SCAN+rVV10 is typically 20 to 30% too narrow, by our tests."], "structure": {"cell": {"a": 6.337, "c": 9.466}, "sites": [["Na", "2a", 0, 0, 0], ["Na", "2c", 0, 0.5, 0.25], ["Hg", "2b", 0, 0, 0.5], ["Si", "2d", 0, 0.5, 0.75], ["S", "8g", 0.1954, 0.2881, 0.6345]], "relaxed_in": "r²SCAN+rVV10", "before_relaxation": {"source": "a calculated one, made by putting other elements into a structure from the Materials Project or the Crystallography Open Database and relaxing it with the learned potential PET-OMat", "space_group": "C2", "cell": {"a": 8.768, "b": 10.178, "c": 6.267, "beta": 134.1}, "sites": [["Na", "2a", 0, 0, 0], ["Na", "2b", 0, 0.2535, 0.5], ["Hg", "2a", 0, 0.4966, 0], ["Si", "2b", 0, 0.745, 0.5], ["S", "4c", 0.1961, 0.6313, 0.4807], ["S", "4c", 0.2105, 0.856, 0.9047]]}}, "values": {"formation_energy_eV_per_atom": -0.919, "energy_above_hull_meV_per_atom": 35, "cohesive_energy_eV_per_atom": 3.44, "band_gap_eV": 2.61, "gap_is_direct": false, "least_direct_gap_eV": 2.88, "density_g_per_cm3": 3.52, "volume_Å3_per_atom": 23.76, "magnetic_order": "none", "formation_energy_with_spin_orbit_eV_per_atom": -0.922, "band_gap_with_spin_orbit_eV": 2.6, "least_direct_gap_with_spin_orbit_eV": 2.88, "dimensions_of_bonding": 3, "is_polar": false, "nearest_neighbours_Å": {"Si–S": 2.13, "Hg–S": 2.55, "Na–S": 2.67}, "neighbours": {"Na1": "4 S at 2.67 Å [NaS₄ tetrahedron, angles 103 to 123°]", "Na2": "4 S at 2.87 Å [NaS₄, with angles of 98 and 135°]", "Hg": "4 S at 2.55 Å [HgS₄ tetrahedron, angles 104 to 120°]", "Si": "4 S at 2.13 Å [SiS₄ tetrahedron, angles 105 to 118°]", "S": "1 Si at 2.13 Å, 1 Hg at 2.55 Å and 2 Na at 2.67 and 2.87 Å"}, "shortest_distances_of_other_pairs_Å": {"Na–Na": 3.95, "Na–Hg": 3.95, "Na–Si": 3.95, "Hg–Si": 3.95}, "lowest_mixture_of_other_formulas": [{"formula": "Na2SiS3", "space_group": "P2_1/c", "share_of_atoms": 0.75, "formation_energy_eV_per_atom": -1.192, "structure_is_by_analogy": true}, {"formula": "HgS", "space_group": "P3_221", "share_of_atoms": 0.25, "formation_energy_eV_per_atom": -0.242, "structure_is_from": "the Materials Project"}], "energy_above_that_mixture_meV_per_atom": 35}, "notes_on_the_results": {"notes": ["DFT reaches this structure both by itself and after a learned potential has taken the relaxation's first steps. No distortion of lower symmetry was looked for, except any that an order of spins or orbitals brings, so the crystal may be unstable against one.", "The crystal's relaxation began in space group C2 with 8 atoms in the primitive cell, and ended within 0.03 Å of the higher symmetry of space group I-4.", "Through its 4 S, each Na shares corners with 4 Na (Na–S–Na 91°), 4 Hg and 4 Si. Through its 4 S, Hg shares corners with 8 Na and 4 Si. Through its 4 S, Si shares corners with 8 Na and 4 Hg.", "The formation energy is relative to bcc Na, solid Hg, diamond Si and orthorhombic S₈.", "No moments survive from a start with parallel spins.", "The band gap is indirect, from the zone-boundary point k = (0.5, 0.5, 0) to Γ. The least direct gap lies at Γ. Here k is in the reciprocal axes of the conventional cell."], "on_the_method": {"known_error": "On compounds with a large volume per atom in our tests, it missed measured formation enthalpies by 0.06 eV per atom and volumes by 1.7% on average. Its competing phases and elements may have used any of our builds. Put on one zero, their energies agreed within 0.13 meV per atom in nine of ten, but about one magnetic run in fifty ended in another state."}}, "run_times": {"relaxation_and_ground_state": ["The learned potential PET-MAD, first guess at the structure, which DFT may not use (8 atoms): 10 s on 4 vCPUs (Intel Xeon).", "r²SCAN+rVV10 single point, 3 runs (8 atoms): from 7 s (3×3×3 k-mesh) to 20 s (48 k-points, spin-polarised) on 4 vCPUs (Intel Xeon), summing to 40 s.", "r²SCAN+rVV10 relaxation, 5 runs (8 atoms): from 14 s (36 k-points, 4 steps) to 78 s (48 k-points, 10 steps) on 4 vCPUs, summing to 2.9 min.", "r²SCAN+rVV10 single point with band energies, 3 runs (8 atoms, 48 k-points): from 7 s (bands at 18 k-points) to 21 s (bands at 33 k-points) on 4 vCPUs, summing to 40 s.", "r²SCAN+rVV10+SOC single point with band energies (8 atoms, 3×3×3 k-mesh, bands at 11 k-points): 12 s on 4 vCPUs (Intel Xeon Platinum 8488C).", "Together these used 18 vCPU-minutes."]}}